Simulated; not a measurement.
{"formula": "Y3HfAs4", "space_group": "Cmmm", "property": "electric field gradients and quadrupole couplings", "method": {"name": "r²SCAN", "program": "dft", "known_error": "In our tests on 74 crystals, 83 quadrupole couplings of various elements lay typically 10% from the measured ones, and within 25% four times in five, though small ones can be far off."}, "notes": ["The gradients are for atoms at rest. Vzz is the tensor's principal value of largest size. A coupling is the size of eQVzz/h, for the isotope's tabulated quadrupole moment Q (Stone, IAEA, INDC(NDS)-0833, 2021). A site's number counts its element's sites in the structure's order.", "Spin–orbit coupling is left out, which can move the gradients at and beside Hf. In our tests it moved some heavy elements' by next to nothing, and Bi's in Bi₂Se₃ by over half."], "caution": "Some of these results are doubtful; see the notes after them.", "values": {"sites": {"Y1": {"Vzz_1e21_V_per_m2": -0.68, "asymmetry": 0.99}, "Y2": {"Vzz_1e21_V_per_m2": 0.72, "asymmetry": 0.5}, "Hf": {"Vzz_1e21_V_per_m2": -2.77, "asymmetry": 0.94, "isotope": "177Hf", "quadrupole_coupling_size_MHz": 226, "highest_NQR_line_MHz": 43.9}, "As1": {"Vzz_1e21_V_per_m2": -3.3, "asymmetry": 0.19, "Vzz_axis": "along b (towards a neighbouring Y)", "isotope": "75As", "quadrupole_coupling_size_MHz": 24.8, "highest_NQR_line_MHz": 12.5}, "As2": {"Vzz_1e21_V_per_m2": 3.1, "asymmetry": 0.03, "Vzz_axis": "along b (along its bonds to Hf and Y)", "isotope": "75As", "quadrupole_coupling_size_MHz": 23.3, "highest_NQR_line_MHz": 11.7}}}, "structure": {"cell": {"a": 8.079, "b": 11.387, "c": 4.027}, "sites": [["Y", "2a", 0, 0, 0], ["Y", "4f", 0.25, 0.25, 0.5], ["Hf", "2b", 0.5, 0, 0], ["As", "4h", 0.2631, 0, 0.5], ["As", "4i", 0, 0.257, 0]], "relaxed_in": "r²SCAN", "starting_structure": "a calculated one from the Alexandria database"}, "ground_state": {"method": "r²SCAN", "program": "dft", "energy_above_hull_meV_per_atom": 12, "magnetic_order": "none"}, "notes_on_the_results": {"notes": ["By Löwdin's projections, As1's p orbital along the axis of Vzz holds 1.35 electrons, and the two across it 1.34 each on average; As2's p orbital along the axis of Vzz holds 1.34 electrons, and the two across it 1.35 each on average. These counts move charge from anions to cations, so they compare only between sites with like neighbours, and to about 0.03 electron. In our tests an imbalance of under 0.2 electron followed the gradient poorly.", "At Y1, Y2 and Hf, a coarser mesh of k-points may change the gradient by up to a quarter, or by 0.04 × 10²¹ V/m² where it is small.", "Where the asymmetry is near 1, Vzz's sign and axis say little."]}, "run_times": {"this_property": ["r²SCAN single point with electric field gradients, 2 runs (8 atoms): 10 s (1,024 k-points) and 20 s (2,000 k-points) on 16 vCPUs (AMD EPYC).", "r²SCAN single point (8 atoms, 432 k-points): 22 s on 4 vCPUs (AMD EPYC).", "Together these used 9.5 vCPU-minutes."]}}